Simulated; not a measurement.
{"step": "CH2NH* → CHNH* + H*", "face": "C54-TiSi₂(111)", "about": "Part of a network of reactions for the thermal atomic layer deposition of TiSi2 on itself. The slab was cut from the crystal at rev-vdW-DF2's lattice (a = 4.805, b = 8.267, c = 8.541 Å), and is 6.9 Å thick, with its lowest 42% of atoms held and Si outermost. In rev-vdW-DF2 it had the lowest surface energy of 26 endings of 9 low-index faces that aren't polar, each in its smallest cell, at chemical potentials midway between those of the film's equilibria with its two neighbouring solids. In rev-vdW-DF2's tests of this slab with Cl, CO and an adatom, a finer k-mesh than the energies' moved an energy of adsorption by up to 0.01 eV (1.1%), a wider cell (where the site was the same) by 0.006 eV (0.5%), and more held layers by 0.04 eV (3.5%), where the percentages are of those energies' mean size. The film is taken to be this form of the crystal, though it may grow in another, or be amorphous.", "method": "Plane-wave PAW DFT in our DFT code. rev-vdW-DF2 made the structures and vibrations, from starts that learned potentials proposed, and r²SCAN+rVV10, optB88-vdW and RPBE are single points on those structures. optB88-vdW is close kin to rev-vdW-DF2, so their agreement shows little, and RPBE has no dispersion, so it binds large fragments too weakly. A star marks what is adsorbed. Each fragment is alone in its cell on a clean face, where a film that grows is crowded and rough. Energies are electronic, with no zero-point energy unless they say so. The slab is Ti24Si48, with its lowest 30 atoms held, in a cell of 1.36 nm² by 22.5 Å, with a dipole correction. Its k-mesh is 2×2 shifted for structures and 3×3 for energies, which are extrapolated from a Gaussian smearing of 0.2 eV. Each energy had a search for lower electronic states. rev-vdW-DF2's also tested for a magnet, and the other methods have spin only where it found one. Wavenumbers are with the slab held still, so by the reduced mass the stretch of a bond to one of its atoms is too low, by up to about half where that atom is much the lighter. Reactants and products are each at their lowest found, and apart, from runs that aren't among those timed here. Free molecules and solids were relaxed in rev-vdW-DF2 too, in cells and meshes of their own, and each method has one cutoff for them and the slab. Atoms count as bonded within 1.22 times the sum of their covalent radii plus 0.1 Å, and hollows of different stacking aren't told apart.", "search": "The learned potential PET-MAD began 18 scans and 40 guesses with the bonds half made, and refined the lowest, which it also tried at 24 other places. Another learned potential climbed from 32 copies of the lowest tops. DFT tried 3 of the lowest paths, and a lower one may exist. Moves between sites and conformers are taken to be faster than the step. One calculator jumped between all these structures, which is the likely cause of any warning on its trajectory's energy.", "known_errors": ["Against 15 barriers of small molecules on Ru, Rh, Ir and NiAl, derived from measurements (three are those of functionals that match molecular beams, one of them RPBE), the mean absolute error was 0.41 eV (46% of the mean size) in rev-vdW-DF2, 0.50 (55%) in r²SCAN+rVV10, 0.35 (39%) in optB88-vdW and 0.16 (18%) in RPBE. On average rev-vdW-DF2 put the 7 from the gas 0.56 eV (77%) too low, the 5 splittings on the surface 0.29 eV (31%) too low and the 3 recombinations 0.28 eV (22%) too high. In rev-vdW-DF2, 29 differences between them of over 0.2 eV (0.87 on average) were 58% off, and 86% had the right sign. So rev-vdW-DF2 missed our pass mark (0.2 eV and 25%, with differences under 50% off and 85% right in sign). RPBE met it. Trends between faces are barely tested. No measured case had a halogen, a precursor or a large ligand, or was on Mo or a silicide.", "A random 162 steps were searched again on PET-MAD alone, about three times as hard and from another seed. In rev-vdW-DF2 its top was over 0.1 eV lower (about 14% of a typical barrier) in 24, and that much higher in 11. Only 10 of the lower ones were converged saddles that lead to the products, and those were at most 0.5 eV lower.", "As a test of the program alone, VASP made r²SCAN+rVV10 single points on the same structures for 1099 steps of smaller fragments without spin. Its barriers differed from our DFT code's by a mean 0.004 eV (0.6% of their mean size), and by at most 0.03."], "outcome": "The top is a saddle that was converged on DFT's forces, with a negative curvature along its mode. DFT relaxations from its two sides gave the structures before and after it. Those could stop at 0.05 eV/Å, so either may be a shelf and no true minimum.", "top_above_the_reactants_eV": {"rev-vdW-DF2": 0.79, "r²SCAN+rVV10": 0.9, "optB88-vdW": 0.83, "RPBE": 0.89, "range": "0.11 eV, 13% of their mean size (0.11 eV without RPBE)"}, "top_above_the_free_molecule_eV": {"rev-vdW-DF2": -0.98, "r²SCAN+rVV10": -1.04, "optB88-vdW": -0.88, "RPBE": -0.09, "range": "0.95 eV, 127% of their mean size (0.16 eV without RPBE)", "signs": "agree"}, "reaction_energy_eV": {"rev-vdW-DF2": 0.11, "r²SCAN+rVV10": 0.16, "optB88-vdW": 0.1, "RPBE": 0.18, "range": "0.08 eV, 58% of their mean size (0.06 eV without RPBE)", "signs": "agree"}, "rates": {"about": "By transition-state theory, at kT/h over the highest in free energy of the top and the two sides, with no tunnelling, diffusion or count of equivalent paths. Where two fragments meet, a constant is per site, and is to be multiplied by both coverages. The adsorbate's atoms vibrate harmonically on a rigid slab, with imaginary modes and those under 50 cm⁻¹ raised to that, which understates the entropy of what is loosely bound.", "°C": [200, 300, 400], "forward": {"rev-vdW-DF2_zero_point_change_to_the_top_eV": -0.15, "rev-vdW-DF2_prefactor_over_the_top_at_300_°C_per_s": "5.5e+12", "log10_rate_constant_per_s": {"rev-vdW-DF2": [5.9, 7.1, 8.0], "r²SCAN+rVV10": [4.7, 6.1, 7.1], "optB88-vdW": [5.4, 6.7, 7.7], "RPBE": [4.8, 6.2, 7.2], "range": [1.2, 1.0, 0.9], "range_without_RPBE": [1.2, 1.0, 0.9]}}, "backward": {"rev-vdW-DF2_zero_point_change_to_the_top_eV": -0.04, "rev-vdW-DF2_prefactor_over_the_top_at_300_°C_per_s": "8.0e+12", "log10_rate_constant_per_s": {"rev-vdW-DF2": [6.0, 7.3, 8.1], "r²SCAN+rVV10": [5.3, 6.7, 7.6], "optB88-vdW": [5.4, 6.8, 7.7], "RPBE": [5.7, 7.0, 7.9], "range": [0.7, 0.6, 0.5], "range_without_RPBE": [0.7, 0.6, 0.5]}}, "from_the_gas": {"about": "Of an ideal gas that is trapped at every collision, and then either leaves or takes this step, on 15 sites a nm².", "collisions_per_site_and_s_at_10_Pa": [15000.0, 14000.0, 13000.0], "log10_chance_per_collision": {"rev-vdW-DF2": [0.0, 0.0, 0.0], "r²SCAN+rVV10": [0.0, 0.0, 0.0], "optB88-vdW": [0.0, 0.0, 0.0], "RPBE": [-3.4, -3.6, -3.7], "range": [3.4, 3.6, 3.7], "range_without_RPBE": [0.0, 0.0, 0.0]}}}, "in_rev-vdW-DF2": {"apart": {"CH2NH*": "C to 1 Si and 1 Ti; N to 1 Si and 1 Ti", "CHNH*": "C to 1 Si and 1 Ti; N to 1 Si and 1 Ti", "H*": "H to 1 Si and 1 Ti"}, "along_the_path": {"before": {"eV_against_the_top_on_the_structures_mesh": -0.71, "parting_C1–H3_Å": 1.1, "bonded": "C to 1 Si; N to 1 Si and 1 Ti"}, "top": {"eV_against_the_top_on_the_structures_mesh": 0.0, "parting_C1–H3_Å": 1.68, "bonded": "C to 1 Si and 1 Ti; H to 1 Ti; N to 1 Si and 1 Ti"}, "after": {"eV_against_the_top_on_the_structures_mesh": -0.41, "parting_C1–H3_Å": 2.62, "bonded": "C to 1 Si and 1 Ti; H to 1 Si and 2 Ti; N to 1 Si and 1 Ti"}}, "at_the_top": {"bonds_to_the_slab_Å": {"C1–Si(s)": [1.87], "C1–Ti(s)": [2.28], "H3–Ti(s)": [1.8], "N4–Si(s)": [1.86], "N4–Ti(s)": [2.26]}, "own_bonds_Å": {"C1–H2": 1.1, "C1–N4": 1.4, "N4–H5": 1.03}, "bader_charge_e": -1.63, "bader_charges_e": {"C1": -0.44, "H2": 0.07, "H3": -0.23, "N4": -1.41, "H5": 0.38}, "work_function_eV": {"clean": 4.68, "with_it": 4.32}, "d_band_centre_of_the_bonded_atoms_when_clean_eV": 1.13, "largest_move_of_a_slab_atom_Å": 0.61, "wavenumbers_cm-1": "885i 265 323 420 473 561 638 675 911 1084 1133 1302 1533 3030 3354", "structure_Å": "C1 0.00 0.00 1.10; H2 -0.40 0.43 2.02; H3 -0.68 1.34 0.33; N4 1.39 0.04 0.94; H5 1.88 0.71 1.55; Ti(s) 0.50 0.87 -0.95; Si(s) -0.86 -1.35 0.12; Si(s) 2.32 -0.77 -0.44"}}, "notes": ["No barrier was sought between the gas and its adsorbed state."], "run_times": ["a search for a fragment's poses with the learned potential PET-MAD (77 atoms): 188 s on 16 vCPUs (AMD EPYC).", "a search for a step's saddles with the learned potential PET-MAD (77 atoms): 728 s on 16 vCPUs (AMD EPYC).", "rev-vdW-DF2 search for a saddle and its ends in our DFT code, with the learned potential PET-MAD choosing the steps, 2 runs (77 atoms): 463 to 471 s each on 16 vCPUs (AMD EPYC, Intel Xeon).", "rev-vdW-DF2 relaxation of a slab in our DFT code (72 atoms): 25 s on 16 vCPUs (AMD EPYC).", "rev-vdW-DF2 single point on a slab in our DFT code, with a search for lower electronic states, 3 runs (72 to 77 atoms): 15 to 273 s each on 16 vCPUs (AMD EPYC).", "r²SCAN+rVV10 single point on a slab in our DFT code, with a search for lower electronic states, 2 runs (72 to 77 atoms): 68 to 171 s each on 16 vCPUs (AMD EPYC).", "optB88-vdW single point on a slab in our DFT code, with a search for lower electronic states, 2 runs (72 to 77 atoms): 23 to 59 s each on 16 vCPUs (AMD EPYC).", "RPBE single point on a slab in our DFT code, with a search for lower electronic states, 2 runs (72 to 77 atoms): 31 to 42 s each on 16 vCPUs (AMD EPYC).", "searches for saddles and their ends with a learned potential, and not DFT (77 atoms): 21 s on one shared H100.", "rev-vdW-DF2 force constants of an adsorbate by finite differences in our DFT code (77 atoms): 290 s on 16 vCPUs (AMD EPYC)."]}